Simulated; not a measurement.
{"formula": "MgRu2O6", "space_group": "P4_2/mnm", "property": "lattice thermal conductivity", "of": {"temperature_K": 300}, "method": {"name": "the phonons' Boltzmann equation with three-phonon, four-phonon and isotope scattering but none by spins, and wave-like tunnelling between branches, on forces from r²SCAN", "program": "The DFT code, phono3py 4.13 and FourPhonon 1.3, with our own scripts for the force constants", "known_error": "In our test of r²SCAN near 300 K on 44 crystals that are bonded in three dimensions, it lay typically 13% above single crystals' measured values and 50% above polycrystals', and one in ten was off by a factor of 2. None of those was a metal or a magnet, or held hydrogen."}, "notes": ["The crystal is taken as perfectly ordered, and any mixing of its elements on one kind of site, as in a solid solution, would usually lower the conductivity, and greatly if their masses differ widely.", "The conductivity is a mean over directions, for the perfect lattice as it is at 0 K, whether or not that survives to this temperature.", "The force constants were fitted to the forces in 66 randomly displaced supercells, without the long-range forces of Born charges, for which the crystal's gap in r²SCAN is too narrow.", "The forces are those of the antiferromagnetic state that was calculated, at 0 K. Heat that the spins carry is left out, and so is their scattering of phonons. That scattering would lower the lattice's part, above all where the spins are disordered. In our test at 300 K, MnF₂, MnO and MnTe, and NiO and Fe₂O₃ with a U, came out at 0.7 to 1.4 times their measured conductivities, but Cr₂O₃ at 3.4 times.", "The strongest bonds set the cubic forces' share, which says little of a loosely held atom.", "The carriers' medians are weighted by the heat that each mode carries, and that of the free path needn't be the product of the other two. These medians follow whichever modes still carry the heat, so more scattering can raise them.", "Branches are counted from the lowest at each wavevector.", "The phonons' mesh has 405 wavevectors, and a listed mode's share of the heat is that of all its equivalent wavevectors together. The modes nearest Γ also stand for the longer waves that the mesh misses, so their shares, and those of the lowest frequencies, depend on the mesh.", "Tunnelling between branches is in the conductivity, and is left out of the shares of the heat and of the medians.", "The grains' walls are taken to scatter every phonon.", "An element's sites are numbered in the order in which the structure lists them.", "The heat capacity and the diffusivity too are the vibrations' alone.", "Wavevectors q are in the reciprocal axes of the conventional cell.", "The remaining notes are on the crystal's structure and ground state.", "r²SCAN can choose the wrong magnetic order, or give one to a crystal that really has none."], "caution": "The crystal's structure or ground state is in some doubt; see the notes after the results.", "values": {"conductivity_W_per_m_K": 21, "conductivity_by_axis_W_per_m_K": {"a": 19, "b": 19, "c": 23}, "isotopically_pure_conductivity_W_per_m_K": 21, "conductivity_in_100_nm_grains_W_per_m_K": 11, "frequency_below_which_heat_is_carried_in_100_nm_grains_cm-1": {"50%": 117, "90%": 289}, "percent_of_heat_by_the_lowest_three_branches_in_100_nm_grains": 59, "lattice_thermal_diffusivity_mm2_per_s": 7.2, "isochoric_heat_capacity_MJ_per_m3_K": 2.85, "heat_carriers": {"median_free_path_nm": 79, "median_speed_km_per_s": 3.9, "median_lifetime_ps": 18, "percent_of_heat_capacity_that_carries_half_the_heat": 1.0}, "frequency_below_which_heat_is_carried_cm-1": {"50%": 85, "90%": 204}, "percent_of_heat_by_frequency_cm-1": {"0 to 50": 22, "50 to 100": 36, "100 to 150": 24, "150 to 200": 7, "200 to 250": 3, "250 to 300": 2, "over 300": 5}, "percent_of_heat_by_branch": {"1": 36, "2": 21, "3": 19, "4": 5, "5": 5, "6": 2, "7 to 54": 13}, "modes_that_carry_the_most_heat": [{"branch": 1, "at": "q = (1/9, 0, 0)", "equivalent_wavevectors": 4, "frequency_cm-1": 32, "speed_km_per_s": 4.0, "lifetime_ps": 170, "percent_of_heat": 5.6}, {"branch": 3, "at": "q = (1/9, 0, 1/5)", "equivalent_wavevectors": 8, "frequency_cm-1": 81, "speed_km_per_s": 7.4, "lifetime_ps": 24, "percent_of_heat": 4.4}, {"branch": 3, "at": "q = (0, 0, 1/5)", "equivalent_wavevectors": 2, "frequency_cm-1": 63, "speed_km_per_s": 8.3, "lifetime_ps": 68, "percent_of_heat": 4.3}, {"branch": 2, "at": "q = (0, 0, 1/5)", "equivalent_wavevectors": 2, "frequency_cm-1": 30, "speed_km_per_s": 4.0, "lifetime_ps": 220, "percent_of_heat": 3.2}, {"branch": 1, "at": "q = (0, 0, 1/5)", "equivalent_wavevectors": 2, "frequency_cm-1": 30, "speed_km_per_s": 4.0, "lifetime_ps": 220, "percent_of_heat": 3.2}, {"branch": 1, "at": "q = (1/9, 0, 1/5)", "equivalent_wavevectors": 8, "frequency_cm-1": 44, "speed_km_per_s": 3.9, "lifetime_ps": 57, "percent_of_heat": 3.0}, {"branch": 1, "at": "q = (1/9, 1/9, 1/5)", "equivalent_wavevectors": 8, "frequency_cm-1": 42, "speed_km_per_s": 3.6, "lifetime_ps": 70, "percent_of_heat": 2.7}, {"branch": 3, "at": "q = (1/9, 0, 0)", "equivalent_wavevectors": 4, "frequency_cm-1": 52, "speed_km_per_s": 6.4, "lifetime_ps": 31, "percent_of_heat": 2.5}], "heat_capacity_weighted_anharmonic_linewidth_percent_of_frequency": 1.1, "cubic_forces_at_classical_thermal_displacements_percent_of_harmonic": 15, "four_phonon_percent_of_heat_carrying_phonons_scattering": 3, "tunnelling_percent_of_conductivity": 2}, "structure": {"cell": {"a": 4.603, "c": 9.024}, "sites": [["Mg", "2a", 0, 0, 0], ["Ru", "4e", 0, 0, 0.3291], ["O", "4f", 0.3176, 0.3176, 0], ["O", "8j", 0.2986, 0.2986, 0.3253]], "relaxed_in": "r²SCAN", "starting_structure": "a calculated one from the Open Quantum Materials Database"}, "ground_state": {"method": "r²SCAN", "program": "dft", "energy_above_hull_meV_per_atom": 0, "magnetic_order": "antiferromagnetic"}, "notes_on_the_results": {"notes": ["The conductivity would be 3% higher without four-phonon scattering, and unchanged in the relaxation-time approximation.", "Our own correction for the longest sound waves, which phono3py's mesh samples poorly, gives 15% of the conductivity.", "Tunnelling isn't calculated again for the mean values without four-phonon scattering, with one isotope of each element and in grains, but is held at 0.34 W/(m K).", "By the fitted force constants, the lowest optical mode at Γ is 112 cm⁻¹, moving the atoms mostly perpendicular to c, with 83% of its kinetic energy on Ru and 17% on O (16% on O2); and the lowest mode of the waves that double the cell, at Z, is 70 cm⁻¹, moving the atoms mostly perpendicular to c, with 66% of its kinetic energy on Ru and 27% on O (20% on O2).", "A separate calculation of its harmonic spectrum, by frozen waves, found no imaginary mode at its own wavevectors.", "The remaining notes are on the crystal's structure and ground state.", "Without a U, the gap in r²SCAN of a compound with moments on an open d shell can be several times too narrow.", "The ground state leaves out spin–orbit coupling, which is strong on Ru, and can change or remove the moments, and with them the order and any gap."]}, "run_times": {"this_property": ["Drawing of randomly displaced supercells: 2 s on 4 vCPUs (Intel Xeon).", "r²SCAN single point, 70 runs (spin-polarised): from 45 s (54 atoms, 36 k-points) to 5.1 min (90 atoms, 4×4×4 k-mesh) on 16 vCPUs, summing to 2.1 h.", "phono3py and FourPhonon, phonon Boltzmann transport with three-phonon scattering and randomly sampled four-phonon processes, after a fit of force constants to given forces (18 atoms, 405 three-phonon q-points): 2.4 min on 16 vCPUs (AMD EPYC).", "Together these used 34 vCPU-hours."]}}